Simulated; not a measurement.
{"formula": "ZrS2", "space_group": "P-3m1", "property": "vacancy", "of": {"defect": "S vacancy", "charge": 0}, "method": {"name": "r²SCAN+rVV10 supercell, relaxed in a fixed cell", "program": "dft", "known_error": "In 25 pure metals the vacancy's energy was 0.3 eV from the measured one on average and up to 1.1 eV off, and five vacancies other than O's in compounds with a gap were 0.2 to 1.1 eV too low; no alloy or metallic compound was checked, and of magnetic compounds only two oxides, whose O vacancies were 0.3 and 0.9 eV too high."}, "notes": ["It is in a supercell of 72 atoms that repeats every 11.7 Å.", "In the compound the chemical potential of S is at most its element's, and wherever it is lower, the vacancy costs less by as much.", "This functional tends to spread electrons that may really be localised, with a distortion and a deep level, and no starting structure was made to localise one.", "Only the neutral defect was calculated, though in a crystal with a gap a charged one may cost less.", "The remaining notes are on the crystal's structure and ground state.", "The gap in r²SCAN+rVV10 is typically 20 to 30% too narrow, by our tests."], "caution": "Some of these results are doubtful; see the notes after them.", "structure": {"cell": {"a": 3.674, "c": 5.86}, "sites": [["Zr", "1a", 0, 0, 0], ["S", "2d", "1/3", "2/3", 0.2462]], "relaxed_in": "r²SCAN+rVV10", "starting_structure": "a calculated one from the Materials Project"}, "values": {"formation_energy_with_its_atom_put_in_its_element_eV": 3.59, "the_same_with_no_atom_moved_eV": 4.35, "element_as": "orthorhombic S₈ (space group Fddd)", "change_of_net_moment_muB": 0.0}, "ground_state": {"method": "r²SCAN+rVV10", "program": "dft", "energy_above_hull_meV_per_atom": 0, "magnetic_order": "none"}, "notes_on_the_results": {"notes": ["Relaxing moves the nearest atoms: 3 Zr by 0.37 Å outwards on average.", "The crystal's gap in r²SCAN+rVV10 is 1.16 eV, and the vacancy leaves 2.0 electrons in the conduction band or near it. Electrons or holes crowd the band of so small a cell, and an estimate of that, 0.06 eV, has been taken off the energy. Even so, the vacancy's energy can lie 0.5 eV from a lone one's.", "A learned potential (PET-OMat) gave DFT its first guess, and found no other low minimum by pushing the atoms around this vacancy. From the undistorted crystal, DFT reached the same energy."]}, "run_times": {"this_property": ["The learned potential PET-OMat, relaxations of a supercell with a vacancy (71 atoms, 1 defect position): 37 s on 16 vCPUs (AMD EPYC).", "r²SCAN+rVV10 relaxation in a fixed cell, 3 runs (2×2×2 k-mesh): from 2.3 min (72 atoms, 5 steps) to 11 min (71 atoms, 11 steps) on 16 vCPUs (AMD EPYC), summing to 16 min.", "r²SCAN+rVV10 single point, 6 runs (71 atoms): from 28 s (2×2×2 k-mesh) to 3.0 min (2×2×2 k-mesh, spin-polarised) on 16 vCPUs (AMD EPYC), summing to 12 min.", "r²SCAN+rVV10 single point, 2 runs (3 atoms): 2 s (288 k-points) and 2 s (192 k-points) on 4 vCPUs (AMD EPYC).", "Together these used 7.6 vCPU-hours.", "Its runs, timed or not, include those on the perfect crystal, but not any shared ones behind its element's energy."]}}